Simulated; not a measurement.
{"material": "amorphous Ta₀.₉Be₀.₁O₂.₃₅ on monolayer MoS₂", "family": "amorphous insulators on monolayer channels", "design": {"channel": "MoS2", "host": "Ta", "guest": "Be", "share": 0.1, "nitrogen": 0}, "what": "one periodic stack of amorphous Ta₀.₉Be₀.₁O₂.₃₅ and monolayer MoS₂, with two interfaces", "formula": "Be3Mo12Ta30H8O82S24", "method": "A stack is periodic, with one perfect trigonal prismatic sheet of 12 formula units between the two faces of a film of the insulator. The film was melted and quenched alone by the learned potential PET-MAD, with every mass set to 25 u, and four hydrogens on each face, which extra anions balance (two H₂O in an oxide). Restraints kept it within 21 Å, the anions apart, and each hydrogen on an anion near its face. That potential, with D3's dispersion, laid the sheet on the film and set the stack's height. Then r²SCAN+rVV10 relaxed its atoms for up to about eight steps at Γ, and r²SCAN at one other k-point lined up the sheet and the film's middle by the potentials at their atoms. The insulator's edges are medians over 6 cells of the glass alone, which PET-MAD quenched and r²SCAN relaxed. They are from PBE0 with 1/ε∞ of exact exchange, in one snapshot of PET-MAD's zero-point and 300 K vibrations. The sheet is cut from the 2H crystal, as r²SCAN+rVV10 relaxes that. Its edges are the free sheet's in HSE06, each moved as spin–orbit coupling moves r²SCAN's. The code is our DFT code, but for the crystal, the spin–orbit shifts and the glass's ε∞, which are VASP's.", "check_against_measurements": {"summary": "This method failed its check, against 20 barriers for holes by photoemission on MoS₂ and WS₂ of one or more layers. A change of insulator was 1.31 eV off (root mean square), where 0.5 was allowed and predicting no change gives 1.28. The values were 1.0 eV off, and the worst, one each of TiO₂ and ZnO, 2.5 eV. Three changes of channel on silica were 0.95 eV off, against 0.57. Six conduction edges by internal photoemission were from 0.4 eV too low to 1.4 eV too high. These figures are from before hydrogen was tethered to the anions in the melt. The channel's gap, which the barrier for electrons subtracts, is unchecked, as are the density, the permittivity and the bonds.", "properties": {}}, "caveats": ["The barriers rest on the dipoles of the film's faces, which the potential and the assumed amount of hydrogen set, and the standard errors leave that out. The potential feels no long-range field, and nothing keeps a film unpolarised. So a stack's barriers are for the film's middle, between faces whose own can differ by 2 eV. An insulator that is grown on a sheet may meet it quite differently, and its screening of the sheet's gap isn't included.", "A stack has a gap if r²SCAN gives it over 0.3 eV at its one k-point. The others are averaged in, and the mean is unsound if they are the majority.", "By our own rule, a cell is partly crystallised if its cations' strongest Bragg peak is over half a perfect crystal's. Glassy ones have 0.15 to 0.4 of it, and some lie between.", "The hybrid's gaps of these glasses can miss those of real films by about 2 eV either way. Silica's is 9.9 eV against a measured 8.9 (Afanas'ev and Stesmans, 2000).", "The quick quench leaves defects in some films, such as molecules of water, or silicon with under four anions."], "this_stack": {"electron_barrier_ev": 0.992, "hole_barrier_ev": 2.385, "r2scan_gap_at_one_k_point_ev": 2.141}, "mean_of_all_stacks": {"electron_barrier_ev": 1.167, "hole_barrier_ev": 2.209, "percent_with_a_gap": 100.0}, "partly_crystallised": false, "strongest_bragg_peak_of_the_cations": 0.287, "closest_pair_across_without_hydrogen": {"atoms": "S–O", "angstrom": 2.94}, "hydrogens_on_no_anion": 0, "oxygens_with_two_or_more_hydrogens": 0, "quench_ps": 13.8, "structure_from_learned_potential": {"lattice_angstrom": [[11.0, 0.0, 0.0], [-5.5, 9.526, 0.0], [0.0, 0.0, 27.34]], "sites_fractional": [["Mo", 0.1749, 0.6554, 0.0566], ["S", 0.8419, 0.3229, 0.9993], ["S", 0.8417, 0.3224, 0.113], ["Mo", 0.3414, 0.9902, 0.0557], ["S", 0.0093, 0.6552, 0.0003], ["S", 0.0079, 0.6558, 0.1135], ["Mo", 0.1748, 0.1563, 0.0557], ["S", 0.8419, 0.8242, 0.0001], ["S", 0.8404, 0.8226, 0.1129], ["Mo", 0.3413, 0.4886, 0.0554], ["S", 0.0078, 0.1561, 0.9992], ["S", 0.0089, 0.1569, 0.1128], ["Mo", 0.5081, 0.8227, 0.0559], ["S", 0.174, 0.4893, 0.9992], ["S", 0.1753, 0.4886, 0.1129], ["Mo", 0.5079, 0.3231, 0.0553], ["S", 0.1735, 0.9886, 0.9991], ["S", 0.1754, 0.9909, 0.1128], ["Mo", 0.6745, 0.6556, 0.0555], ["S", 0.3411, 0.3221, 0.9985], ["S", 0.3417, 0.3229, 0.1122], ["Mo", 0.8412, 0.9903, 0.0563], ["S", 0.5083, 0.6564, 0.9987], ["S", 0.5083, 0.6553, 0.112], ["Mo", 0.6748, 0.1564, 0.056], ["S", 0.3408, 0.8223, 0.9993], ["S", 0.342, 0.8242, 0.1127], ["Mo", 0.8413, 0.4888, 0.0563], ["S", 0.5083, 0.1564, 0.9988], ["S", 0.5082, 0.158, 0.1123], ["Mo", 0.0083, 0.8226, 0.0564], ["S", 0.6758, 0.4896, 0.9986], ["S", 0.6735, 0.4892, 0.1125], ["Mo", 0.0081, 0.3225, 0.056], ["S", 0.6749, 0.9898, 0.9992], ["S", 0.6738, 0.9896, 0.1129], ["Ta", 0.1086, 0.183, 0.4092], ["O", 0.9428, 0.6278, 0.6699], ["O", 0.172, 0.4122, 0.5421], ["Ta", 0.1163, 0.0418, 0.6964], ["O", 0.683, 0.2718, 0.2478], ["Ta", 0.7035, 0.1978, 0.3067], ["Ta", 0.9944, 0.7956, 0.5822], ["O", 0.489, 0.718, 0.3044], ["O", 0.9942, 0.1105, 0.6808], ["O", 0.4462, 0.7384, 0.2088], ["O", 0.4352, 0.4175, 0.6869], ["Ta", 0.4785, 0.4863, 0.4548], ["O", 0.8962, 0.8937, 0.5835], ["Ta", 0.1777, 0.1456, 0.8276], ["O", 0.3465, 0.9373, 0.5426], ["O", 0.5317, 0.1923, 0.3374], ["O", 0.6953, 0.96, 0.6707], ["O", 0.1013, 0.5152, 0.3008], ["O", 0.6561, 0.6416, 0.4587], ["O", 0.0432, 0.1547, 0.4817], ["O", 0.4618, 0.8743, 0.3825], ["O", 0.0074, 0.8461, 0.7223], ["Ta", 0.0156, 0.6055, 0.4451], ["O", 0.2654, 0.9521, 0.7121], ["O", 0.994, 0.9828, 0.4035], ["O", 0.8589, 0.6107, 0.5784], ["O", 0.0928, 0.1458, 0.568], ["Ta", 0.8972, 0.0384, 0.5431], ["O", 0.8183, 0.1621, 0.503], ["O", 0.819, 0.1866, 0.7392], ["O", 0.1997, 0.5143, 0.7975], ["O", 0.8484, 0.9047, 0.487], ["O", 0.5056, 0.8774, 0.4736], ["Ta", 0.4774, 0.2655, 0.6686], ["O", 0.8793, 0.2996, 0.836], ["O", 0.6122, 0.0051, 0.2992], ["O", 0.1369, 0.2972, 0.3524], ["O", 0.2752, 0.7816, 0.2837], ["Be", 0.4657, 0.0403, 0.5875], ["O", 0.4199, 0.4261, 0.5188], ["O", 0.7671, 0.8846, 0.8877], ["Ta", 0.7583, 0.2732, 0.7854], ["O", 0.65, 0.3587, 0.8248], ["O", 0.5083, 0.5024, 0.7823], ["O", 0.6539, 0.4154, 0.6469], ["O", 0.529, 0.3611, 0.4259], ["O", 0.1055, 0.2693, 0.8337], ["Ta", 0.8287, 0.4427, 0.6188], ["O", 0.9436, 0.7487, 0.9148], ["O", 0.2946, 0.037, 0.8184], ["O", 0.0994, 0.914, 0.6387], ["O", 0.5011, 0.2032, 0.73], ["O", 0.6186, 0.1306, 0.4243], ["Ta", 0.8934, 0.6464, 0.7437], ["O", 0.1764, 0.784, 0.45], ["Ta", 0.1595, 0.5694, 0.5652], ["Ta", 0.8558, 0.7792, 0.8682], ["O", 0.2714, 0.1788, 0.6651], ["Ta", 0.2645, 0.6683, 0.762], ["O", 0.7098, 0.8234, 0.3837], ["Ta", 0.4461, 0.1827, 0.396], ["O", 0.0607, 0.8544, 0.5188], ["O", 0.3766, 0.0183, 0.4352], ["O", 0.0934, 0.6709, 0.7432], ["O", 0.4614, 0.9024, 0.6163], ["O", 0.0645, 0.5181, 0.398], ["O", 0.147, 0.7411, 0.6032], ["O", 0.8499, 0.1384, 0.594], ["Ta", 0.4191, 0.0176, 0.7647], ["O", 0.5933, 0.0751, 0.5535], ["O", 0.4587, 0.1451, 0.6202], ["O", 0.4228, 0.5841, 0.4084], ["O", 0.3333, 0.8301, 0.7997], ["O", 0.5008, 0.9454, 0.7229], ["O", 0.9068, 0.6882, 0.4239], ["O", 0.8922, 0.2342, 0.2958], ["O", 0.1684, 0.131, 0.76], ["O", 0.8882, 0.7027, 0.8079], ["O", 0.8101, 0.3211, 0.3634], ["O", 0.0645, 0.5826, 0.512], ["Ta", 0.4923, 0.8258, 0.6712], ["Ta", 0.8385, 0.1401, 0.6694], ["O", 0.3597, 0.2889, 0.8569], ["O", 0.5416, 0.6876, 0.6566], ["Ta", 0.2135, 0.2717, 0.5197], ["O", 0.6859, 0.894, 0.552], ["O", 0.0329, 0.9819, 0.8525], ["O", 0.2761, 0.1331, 0.5001], ["Ta", 0.0103, 0.3688, 0.3438], ["O", 0.0292, 0.4755, 0.6149], ["O", 0.4451, 0.687, 0.74], ["O", 0.728, 0.6461, 0.7209], ["Be", 0.4939, 0.9631, 0.4308], ["Ta", 0.4474, 0.8508, 0.2623], ["O", 0.5869, 0.1068, 0.8021], ["O", 0.7778, 0.337, 0.5642], ["O", 0.2712, 0.1607, 0.3844], ["Ta", 0.2482, 0.9513, 0.4921], ["Ta", 0.5149, 0.8738, 0.5404], ["O", 0.2588, 0.3379, 0.4469], ["Ta", 0.5441, 0.4368, 0.8389], ["Ta", 0.517, 0.749, 0.3701], ["Be", 0.7529, 0.186, 0.5562], ["O", 0.468, 0.0024, 0.2195], ["Ta", 0.5377, 0.5867, 0.7152], ["Ta", 0.8334, 0.8121, 0.431], ["O", 0.9425, 0.221, 0.4078], ["O", 0.8213, 0.4491, 0.7518], ["O", 0.796, 0.2833, 0.6589], ["Ta", 0.1393, 0.7748, 0.675], ["Ta", 0.8041, 0.2423, 0.4435], ["O", 0.3579, 0.6879, 0.5584], ["O", 0.8416, 0.4192, 0.4599], ["O", 0.2788, 0.7123, 0.6833], ["O", 0.6649, 0.6026, 0.8728], ["H", 0.6095, 0.2028, 0.2265], ["H", 0.4356, 0.6477, 0.2151], ["H", 0.3902, 0.993, 0.2005], ["H", 0.1627, 0.6183, 0.2947], ["H", 0.2569, 0.9526, 0.838], ["H", 0.9584, 0.2813, 0.8382], ["H", 0.813, 0.9822, 0.896], ["H", 0.1506, 0.3694, 0.8203]]}, "structure_after_r2scan": {"lattice_angstrom": [[11.0, 0.0, 0.0], [-5.5, 9.526, 0.0], [0.0, 0.0, 27.34]], "sites_fractional": [["Mo", 0.1676, 0.6377, 0.0572], ["S", 0.8344, 0.3045, 0.9999], ["S", 0.8344, 0.3043, 0.1142], ["Mo", 0.3343, 0.9714, 0.0567], ["S", 0.0013, 0.6373, 0.0003], ["S", 0.0009, 0.6375, 0.1144], ["Mo", 0.1676, 0.1375, 0.0567], ["S", 0.8341, 0.8051, 0.0007], ["S", 0.8337, 0.8038, 0.1143], ["Mo", 0.334, 0.4707, 0.0563], ["S", 0.0001, 0.1373, 0.9999], ["S", 0.0016, 0.1382, 0.1141], ["Mo", 0.501, 0.8045, 0.0569], ["S", 0.1669, 0.4713, 0.9997], ["S", 0.1684, 0.4711, 0.114], ["Mo", 0.5011, 0.3048, 0.0564], ["S", 0.167, 0.9703, 0.9997], ["S", 0.168, 0.9715, 0.114], ["Mo", 0.6676, 0.6375, 0.0568], ["S", 0.334, 0.304, 0.9992], ["S", 0.3345, 0.3046, 0.1135], ["Mo", 0.8339, 0.9712, 0.0575], ["S", 0.5013, 0.6382, 0.9994], ["S", 0.5005, 0.6364, 0.1132], ["Mo", 0.6678, 0.1379, 0.057], ["S", 0.334, 0.8042, 0.9999], ["S", 0.3345, 0.8051, 0.114], ["Mo", 0.8345, 0.471, 0.0571], ["S", 0.5013, 0.1378, 0.9995], ["S", 0.5011, 0.139, 0.1136], ["Mo", 0.0009, 0.8041, 0.0571], ["S", 0.6687, 0.4716, 0.9995], ["S", 0.6672, 0.4707, 0.1139], ["Mo", 0.0009, 0.3045, 0.057], ["S", 0.6679, 0.9714, 1.0], ["S", 0.6669, 0.971, 0.1144], ["Ta", 0.1096, 0.1829, 0.41], ["O", 0.9465, 0.6519, 0.6636], ["O", 0.1647, 0.4154, 0.5406], ["Ta", 0.1257, 0.0565, 0.6939], ["O", 0.6772, 0.2658, 0.2489], ["Ta", 0.7015, 0.1971, 0.308], ["Ta", 0.9843, 0.7905, 0.5866], ["O", 0.4839, 0.7222, 0.3157], ["O", 0.0016, 0.1241, 0.679], ["O", 0.4743, 0.7447, 0.214], ["O", 0.4406, 0.4173, 0.692], ["Ta", 0.4754, 0.4914, 0.4578], ["O", 0.8932, 0.8962, 0.5864], ["Ta", 0.1851, 0.1559, 0.8249], ["O", 0.3447, 0.9313, 0.542], ["O", 0.5348, 0.1976, 0.3396], ["O", 0.7021, 0.9621, 0.6714], ["O", 0.1078, 0.5121, 0.3007], ["O", 0.6553, 0.6436, 0.4601], ["O", 0.0428, 0.1531, 0.4832], ["O", 0.4478, 0.8902, 0.383], ["O", 0.0157, 0.8623, 0.7203], ["Ta", 0.0149, 0.6145, 0.4426], ["O", 0.2745, 0.9661, 0.7102], ["O", 0.9917, 0.9845, 0.4047], ["O", 0.8512, 0.6061, 0.574], ["O", 0.0885, 0.1527, 0.5702], ["Ta", 0.8981, 0.0397, 0.5437], ["O", 0.8205, 0.165, 0.5014], ["O", 0.8207, 0.1959, 0.7368], ["O", 0.201, 0.521, 0.792], ["O", 0.8549, 0.9026, 0.4894], ["O", 0.5128, 0.8746, 0.4693], ["Ta", 0.4832, 0.2682, 0.6674], ["O", 0.886, 0.3187, 0.8311], ["O", 0.6168, 0.0059, 0.3028], ["O", 0.1367, 0.2924, 0.3523], ["O", 0.2746, 0.7688, 0.2806], ["Be", 0.4675, 0.0381, 0.5859], ["O", 0.4168, 0.4315, 0.5216], ["O", 0.778, 0.8945, 0.8858], ["Ta", 0.7599, 0.2865, 0.7819], ["O", 0.6528, 0.3675, 0.8206], ["O", 0.5246, 0.5264, 0.7839], ["O", 0.6536, 0.4214, 0.6439], ["O", 0.5248, 0.366, 0.4267], ["O", 0.1055, 0.2741, 0.8294], ["Ta", 0.8268, 0.4444, 0.6151], ["O", 0.9628, 0.7671, 0.9121], ["O", 0.3035, 0.0482, 0.8166], ["O", 0.1119, 0.9289, 0.6367], ["O", 0.5161, 0.2121, 0.7288], ["O", 0.6212, 0.1392, 0.4255], ["Ta", 0.8977, 0.6605, 0.7405], ["O", 0.1672, 0.8004, 0.4471], ["Ta", 0.1594, 0.5763, 0.5634], ["Ta", 0.8652, 0.7892, 0.8673], ["O", 0.2797, 0.1902, 0.6602], ["Ta", 0.2687, 0.6777, 0.7584], ["O", 0.7038, 0.8409, 0.3903], ["Ta", 0.4495, 0.1871, 0.3985], ["O", 0.0579, 0.8526, 0.5244], ["O", 0.3845, 0.0323, 0.4428], ["O", 0.096, 0.6818, 0.7388], ["O", 0.4688, 0.9041, 0.6139], ["O", 0.0653, 0.5274, 0.3963], ["O", 0.1497, 0.7471, 0.6018], ["O", 0.8429, 0.1374, 0.5929], ["Ta", 0.4276, 0.0249, 0.7641], ["O", 0.5911, 0.0734, 0.5492], ["O", 0.4678, 0.1429, 0.6211], ["O", 0.4139, 0.5952, 0.4175], ["O", 0.3356, 0.837, 0.7977], ["O", 0.5033, 0.9495, 0.7211], ["O", 0.8984, 0.6883, 0.4208], ["O", 0.8922, 0.2363, 0.2968], ["O", 0.1843, 0.1481, 0.7567], ["O", 0.8886, 0.711, 0.8046], ["O", 0.8132, 0.3215, 0.3651], ["O", 0.0741, 0.5957, 0.5087], ["Ta", 0.5002, 0.8301, 0.6694], ["Ta", 0.8405, 0.1459, 0.6686], ["O", 0.3651, 0.3018, 0.8543], ["O", 0.5382, 0.6849, 0.6544], ["Ta", 0.2117, 0.2755, 0.5213], ["O", 0.6845, 0.8919, 0.5504], ["O", 0.0407, 0.9903, 0.8476], ["O", 0.2734, 0.1353, 0.5066], ["Ta", 0.0128, 0.3683, 0.3441], ["O", 0.0257, 0.4809, 0.6129], ["O", 0.4508, 0.6966, 0.7379], ["O", 0.735, 0.6618, 0.7164], ["Be", 0.4935, 0.9742, 0.4329], ["Ta", 0.4524, 0.8458, 0.2655], ["O", 0.5944, 0.1136, 0.801], ["O", 0.7728, 0.3347, 0.5617], ["O", 0.2707, 0.1575, 0.3876], ["Ta", 0.2422, 0.9542, 0.4952], ["Ta", 0.5152, 0.8726, 0.5374], ["O", 0.2598, 0.3356, 0.4487], ["Ta", 0.5525, 0.449, 0.839], ["Ta", 0.5081, 0.7641, 0.3804], ["Be", 0.751, 0.1847, 0.5536], ["O", 0.47, 0.0035, 0.2257], ["Ta", 0.5425, 0.5929, 0.7152], ["Ta", 0.8286, 0.8144, 0.4317], ["O", 0.9538, 0.2348, 0.4105], ["O", 0.8247, 0.4621, 0.7464], ["O", 0.7936, 0.2855, 0.6563], ["Ta", 0.1489, 0.7897, 0.6732], ["Ta", 0.8084, 0.2529, 0.443], ["O", 0.3585, 0.688, 0.5566], ["O", 0.845, 0.4286, 0.4608], ["O", 0.284, 0.721, 0.681], ["O", 0.678, 0.6069, 0.8749], ["H", 0.601, 0.19, 0.2295], ["H", 0.4197, 0.6461, 0.2071], ["H", 0.3874, 0.9907, 0.209], ["H", 0.1691, 0.6154, 0.2932], ["H", 0.2633, 0.9648, 0.8368], ["H", 0.9596, 0.2923, 0.8334], ["H", 0.8032, 0.9719, 0.9076], ["H", 0.1522, 0.3732, 0.8163]]}, "definitions": "The barrier for holes is the channel's valence edge less the insulator's, and that for electrons is the insulator's conduction edge less the channel's. By our own rule, the glass's valence edge passes over one filled level for every 20 anions, which in oxides usually puts it 0.2 to 0.7 eV under the highest, and with nitrogen can put it further. Its conduction edge passes over up to as many empty levels that are spread over fewer than ten atoms.", "run_times": ["r²SCAN and HSE06 on the channel in our DFT code, 2 runs (3 to 12 atoms): 8 to 30 s each on 16 vCPUs (AMD EPYC, Intel Xeon).", "melt, quench and vibrations of the glass with PET-MAD, 6 runs (97 atoms): 1,395 to 1,918 s each on 4 vCPUs (AMD EPYC).", "r²SCAN relaxation of the glass in our DFT code, 6 runs (97 atoms): 263 to 558 s each on 16 vCPUs (AMD EPYC, Intel Xeon).", "levels of the glass in our DFT code, once with HSE06 and twice with dielectric-dependent PBE0, 6 runs (97 atoms): 185 to 330 s each on 16 vCPUs (AMD EPYC).", "melt and quench of the film with PET-MAD, 16 runs (123 atoms): 1,360 to 2,225 s each on 4 vCPUs (AMD EPYC).", "relaxation of the sheet on the film with PET-MAD and D3, 16 runs (159 atoms): 484 to 1,127 s each on 4 vCPUs (AMD EPYC).", "r²SCAN+rVV10 relaxation of the stack in our DFT code, 16 runs (159 atoms): 62 to 156 s each on 16 vCPUs (AMD EPYC, Intel Xeon)."]}